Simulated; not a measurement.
{"material": "amorphous Hf₀.₅Sc₀.₅O₁.₅N₀.₁₇ on monolayer MoTe₂", "family": "amorphous insulators on monolayer channels", "design": {"channel": "MoTe2", "host": "Hf", "guest": "Sc", "share": 0.5, "nitrogen": 0.1}, "what": "one periodic stack of amorphous Hf₀.₅Sc₀.₅O₁.₅N₀.₁₇ and monolayer MoTe₂, with two interfaces", "formula": "Hf27Mo12Sc27H8N9O85Te24", "method": "A stack is periodic, with one perfect trigonal prismatic sheet of 12 formula units between the two faces of a film of the insulator. The film was melted and quenched alone by the learned potential PET-MAD, with every mass set to 25 u, and four hydrogens on each face, which extra anions balance (two H₂O in an oxide). Restraints kept it within 21 Å, the anions apart, and each hydrogen on an anion near its face. That potential, with D3's dispersion, laid the sheet on the film and set the stack's height. Then r²SCAN+rVV10 relaxed its atoms for up to about eight steps at Γ, and r²SCAN at one other k-point lined up the sheet and the film's middle by the potentials at their atoms. The insulator's edges are medians over 6 cells of the glass alone, which PET-MAD quenched and r²SCAN relaxed. They are from PBE0 with 1/ε∞ of exact exchange, in one snapshot of PET-MAD's zero-point and 300 K vibrations. The sheet is cut from the 2H crystal, as r²SCAN+rVV10 relaxes that. Its edges are the free sheet's in HSE06, each moved as spin–orbit coupling moves r²SCAN's. The code is our DFT code, but for the crystal, the spin–orbit shifts and the glass's ε∞, which are VASP's.", "check_against_measurements": {"summary": "This method failed its check, against 20 barriers for holes by photoemission on MoS₂ and WS₂ of one or more layers. A change of insulator was 1.31 eV off (root mean square), where 0.5 was allowed and predicting no change gives 1.28. The values were 1.0 eV off, and the worst, one each of TiO₂ and ZnO, 2.5 eV. Three changes of channel on silica were 0.95 eV off, against 0.57. Six conduction edges by internal photoemission were from 0.4 eV too low to 1.4 eV too high. These figures are from before hydrogen was tethered to the anions in the melt. The channel's gap, which the barrier for electrons subtracts, is unchecked, as are the density, the permittivity and the bonds.", "properties": {}}, "caveats": ["The barriers rest on the dipoles of the film's faces, which the potential and the assumed amount of hydrogen set, and the standard errors leave that out. The potential feels no long-range field, and nothing keeps a film unpolarised. So a stack's barriers are for the film's middle, between faces whose own can differ by 2 eV. An insulator that is grown on a sheet may meet it quite differently, and its screening of the sheet's gap isn't included.", "A stack has a gap if r²SCAN gives it over 0.3 eV at its one k-point. The others are averaged in, and the mean is unsound if they are the majority.", "By our own rule, a cell is partly crystallised if its cations' strongest Bragg peak is over half a perfect crystal's. Glassy ones have 0.15 to 0.4 of it, and some lie between.", "The hybrid's gaps of these glasses can miss those of real films by about 2 eV either way. Silica's is 9.9 eV against a measured 8.9 (Afanas'ev and Stesmans, 2000).", "The quick quench leaves defects in some films, such as molecules of water, or silicon with under four anions."], "this_stack": {"electron_barrier_ev": 1.517, "hole_barrier_ev": 2.164, "r2scan_gap_at_one_k_point_ev": 1.51}, "mean_of_all_stacks": {"electron_barrier_ev": 1.89, "hole_barrier_ev": 1.794, "percent_with_a_gap": 100.0}, "partly_crystallised": false, "strongest_bragg_peak_of_the_cations": 0.497, "closest_pair_across_without_hydrogen": {"atoms": "Te–O", "angstrom": 3.01}, "hydrogens_on_no_anion": 0, "oxygens_with_two_or_more_hydrogens": 0, "quench_ps": 14.4, "structure_from_learned_potential": {"lattice_angstrom": [[12.271, 0.0, 0.0], [-6.135, 10.627, 0.0], [0.0, 0.0, 24.513]], "sites_fractional": [["Mo", 0.1514, 0.6536, 0.0785], ["Te", 0.8179, 0.3199, 0.003], ["Te", 0.8166, 0.3186, 0.1506], ["Mo", 0.3159, 0.9856, 0.0769], ["Te", 0.9837, 0.6522, 0.0054], ["Te", 0.9829, 0.6522, 0.151], ["Mo", 0.1504, 0.1531, 0.0768], ["Te", 0.8174, 0.8198, 0.0037], ["Te", 0.8174, 0.8211, 0.1509], ["Mo", 0.3183, 0.4868, 0.0781], ["Te", 0.984, 0.1534, 0.0036], ["Te", 0.9845, 0.1537, 0.1504], ["Mo", 0.4839, 0.8196, 0.0778], ["Te", 0.1517, 0.4872, 0.0048], ["Te", 0.1503, 0.4854, 0.151], ["Mo", 0.4839, 0.3206, 0.0771], ["Te", 0.1472, 0.9835, 0.0046], ["Te", 0.1493, 0.9863, 0.1498], ["Mo", 0.6508, 0.6549, 0.0773], ["Te", 0.3174, 0.3208, 0.0039], ["Te", 0.3164, 0.3178, 0.1504], ["Mo", 0.8182, 0.9869, 0.077], ["Te", 0.4835, 0.6529, 0.0043], ["Te", 0.4845, 0.6533, 0.1516], ["Mo", 0.652, 0.1538, 0.0764], ["Te", 0.3168, 0.8187, 0.0044], ["Te", 0.318, 0.8215, 0.1512], ["Mo", 0.8167, 0.4849, 0.0776], ["Te", 0.4836, 0.1531, 0.0039], ["Te", 0.4843, 0.1523, 0.1487], ["Mo", 0.9822, 0.8189, 0.0779], ["Te", 0.6514, 0.4875, 0.0045], ["Te", 0.6508, 0.4883, 0.1498], ["Mo", 0.9836, 0.3197, 0.0771], ["Te", 0.6503, 0.9854, 0.004], ["Te", 0.6515, 0.9876, 0.1501], ["O", 0.9183, 0.9856, 0.5263], ["O", 0.5154, 0.9885, 0.6364], ["O", 0.0756, 0.3248, 0.3173], ["Hf", 0.3751, 0.8414, 0.6875], ["Hf", 0.7689, 0.5907, 0.4002], ["O", 0.6057, 0.3411, 0.4467], ["N", 0.683, 0.621, 0.464], ["O", 0.2795, 0.4708, 0.7878], ["Hf", 0.7621, 0.3486, 0.6915], ["O", 0.581, 0.4523, 0.8671], ["O", 0.3739, 0.2468, 0.4924], ["Sc", 0.1459, 0.0962, 0.3555], ["Sc", 0.8957, 0.1032, 0.5813], ["Sc", 0.128, 0.399, 0.637], ["O", 0.925, 0.7966, 0.6636], ["O", 0.7513, 0.3554, 0.8433], ["O", 0.2576, 0.4773, 0.5736], ["Sc", 0.8416, 0.3573, 0.5585], ["O", 0.826, 0.059, 0.7319], ["Hf", 0.3673, 0.4228, 0.5183], ["Sc", 0.5968, 0.9123, 0.389], ["O", 0.5963, 0.5042, 0.3585], ["O", 0.3978, 0.0055, 0.4945], ["Hf", 0.9785, 0.4714, 0.4023], ["Hf", 0.5369, 0.5912, 0.3073], ["O", 0.5678, 0.9317, 0.7346], ["Hf", 0.9828, 0.1092, 0.783], ["O", 0.8569, 0.9768, 0.8288], ["O", 0.2729, 0.1237, 0.8935], ["O", 0.9751, 0.0053, 0.6251], ["Sc", 0.1608, 0.133, 0.6227], ["O", 0.6736, 0.1894, 0.7446], ["Hf", 0.6368, 0.8476, 0.5532], ["Sc", 0.3494, 0.6727, 0.5663], ["N", 0.8566, 0.2726, 0.3995], ["O", 0.4065, 0.0186, 0.7224], ["O", 0.1608, 0.8392, 0.4803], ["Sc", 0.0803, 0.6293, 0.643], ["Hf", 0.6886, 0.0674, 0.6763], ["O", 0.8704, 0.0545, 0.4326], ["O", 0.4236, 0.7595, 0.4197], ["Sc", 0.5369, 0.045, 0.5514], ["Sc", 0.0442, 0.1299, 0.4703], ["O", 0.9772, 0.2645, 0.811], ["O", 0.752, 0.7686, 0.5739], ["O", 0.2672, 0.8417, 0.3907], ["O", 0.5157, 0.7344, 0.6174], ["Sc", 0.7966, 0.2343, 0.8098], ["O", 0.4749, 0.4477, 0.2576], ["N", 0.3408, 0.0987, 0.2721], ["N", 0.7888, 0.2402, 0.6372], ["O", 0.6202, 0.754, 0.3681], ["N", 0.0831, 0.9926, 0.4393], ["O", 0.1217, 0.3034, 0.7149], ["O", 0.2761, 0.7309, 0.6258], ["Hf", 0.0871, 0.8842, 0.7147], ["Sc", 0.3642, 0.6689, 0.7998], ["O", 0.1567, 0.936, 0.3377], ["Sc", 0.9226, 0.1564, 0.3588], ["O", 0.7577, 0.4656, 0.5503], ["O", 0.9628, 0.4705, 0.4892], ["O", 0.62, 0.0745, 0.421], ["Sc", 0.8385, 0.8505, 0.4627], ["O", 0.583, 0.3079, 0.6731], ["O", 0.6987, 0.7916, 0.7306], ["Sc", 0.2976, 0.6994, 0.3556], ["O", 0.6946, 0.7295, 0.2723], ["O", 0.1793, 0.3044, 0.5027], ["O", 0.1179, 0.5828, 0.3504], ["O", 0.0727, 0.2327, 0.6069], ["N", 0.0143, 0.6704, 0.862], ["O", 0.5399, 0.7514, 0.8252], ["O", 0.4686, 0.8492, 0.5341], ["Hf", 0.0919, 0.4304, 0.765], ["O", 0.4586, 0.619, 0.516], ["O", 0.0026, 0.9854, 0.7349], ["O", 0.4627, 0.1557, 0.5822], ["O", 0.3149, 0.1057, 0.4078], ["O", 0.3988, 0.448, 0.4358], ["Sc", 0.8857, 0.5319, 0.8039], ["O", 0.477, 0.1509, 0.8278], ["O", 0.0357, 0.4693, 0.5894], ["O", 0.3255, 0.2916, 0.3448], ["O", 0.8006, 0.4476, 0.3719], ["O", 0.1374, 0.4513, 0.4308], ["O", 0.9662, 0.6392, 0.4259], ["Hf", 0.4667, 0.2858, 0.2837], ["O", 0.9646, 0.6986, 0.7578], ["Hf", 0.4364, 0.3011, 0.4104], ["O", 0.4172, 0.2945, 0.7768], ["O", 0.4164, 0.4888, 0.6926], ["O", 0.6622, 0.8366, 0.4714], ["O", 0.972, 0.0262, 0.321], ["O", 0.7427, 0.9919, 0.3358], ["Hf", 0.2537, 0.0403, 0.4888], ["Sc", 0.5634, 0.3028, 0.5295], ["Hf", 0.5924, 0.3467, 0.8119], ["O", 0.1505, 0.0257, 0.5564], ["Sc", 0.8132, 0.6279, 0.701], ["Sc", 0.5313, 0.6555, 0.4396], ["N", 0.5158, 0.2164, 0.351], ["O", 0.6634, 0.0471, 0.8292], ["O", 0.3291, 0.2556, 0.664], ["Hf", 0.5031, 0.0181, 0.7897], ["Hf", 0.7026, 0.5952, 0.5424], ["Sc", 0.5096, 0.4146, 0.6464], ["O", 0.3672, 0.5729, 0.3354], ["Hf", 0.2909, 0.1192, 0.8155], ["O", 0.3577, 0.8421, 0.8057], ["O", 0.9042, 0.4018, 0.7592], ["O", 0.1602, 0.5952, 0.8055], ["O", 0.1767, 0.1857, 0.7945], ["O", 0.6282, 0.3237, 0.2472], ["O", 0.1865, 0.7817, 0.7113], ["O", 0.6812, 0.2231, 0.52], ["Sc", 0.3282, 0.8226, 0.4706], ["O", 0.208, 0.0093, 0.6633], ["Sc", 0.0318, 0.665, 0.5105], ["Hf", 0.2954, 0.3442, 0.7414], ["O", 0.0444, 0.7359, 0.5883], ["O", 0.4528, 0.9082, 0.3243], ["O", 0.2096, 0.6483, 0.511], ["Hf", 0.542, 0.6739, 0.6864], ["N", 0.871, 0.7808, 0.3821], ["Hf", 0.7986, 0.8614, 0.3266], ["O", 0.6507, 0.5922, 0.6635], ["Hf", 0.9731, 0.8611, 0.5775], ["O", 0.4003, 0.7003, 0.7205], ["Hf", 0.6851, 0.9019, 0.795], ["Sc", 0.1616, 0.7595, 0.7989], ["Hf", 0.3545, 0.017, 0.3449], ["Hf", 0.0691, 0.8322, 0.4037], ["O", 0.8757, 0.5266, 0.6642], ["O", 0.113, 0.5117, 0.693], ["O", 0.7213, 0.478, 0.7595], ["O", 0.1807, 0.9418, 0.7904], ["Sc", 0.412, 0.1324, 0.6598], ["O", 0.7439, 0.9642, 0.6318], ["Sc", 0.8501, 0.92, 0.6843], ["Sc", 0.785, 0.1442, 0.4682], ["Hf", 0.6765, 0.263, 0.3948], ["O", 0.9091, 0.7496, 0.5109], ["Sc", 0.2274, 0.3966, 0.3721], ["O", 0.7093, 0.0323, 0.5407], ["O", 0.1021, 0.2137, 0.3964], ["N", 0.521, 0.4412, 0.5639], ["O", 0.936, 0.2507, 0.5222], ["Hf", 0.1063, 0.4291, 0.5117], ["H", 0.2683, 0.0483, 0.2461], ["H", 0.5011, 0.9322, 0.2909], ["H", 0.071, 0.3787, 0.29], ["H", 0.7056, 0.3957, 0.2587], ["H", 0.9799, 0.7253, 0.8764], ["H", 0.3362, 0.1273, 0.9179], ["H", 0.0387, 0.6385, 0.8956], ["H", 0.5383, 0.4991, 0.8697]]}, "structure_after_r2scan": {"lattice_angstrom": [[12.271, 0.0, 0.0], [-6.135, 10.627, 0.0], [0.0, 0.0, 24.513]], "sites_fractional": [["Mo", 0.1472, 0.6427, 0.0777], ["Te", 0.8129, 0.3091, 0.0025], ["Te", 0.8118, 0.3068, 0.1507], ["Mo", 0.3091, 0.9723, 0.076], ["Te", 0.9778, 0.6401, 0.0057], ["Te", 0.9777, 0.6413, 0.1506], ["Mo", 0.1457, 0.1423, 0.0762], ["Te", 0.8119, 0.8089, 0.002], ["Te", 0.8126, 0.8112, 0.1505], ["Mo", 0.3118, 0.4746, 0.0782], ["Te", 0.9794, 0.1431, 0.0027], ["Te", 0.9783, 0.1416, 0.1495], ["Mo", 0.4773, 0.8096, 0.0765], ["Te", 0.1467, 0.4761, 0.0042], ["Te", 0.1443, 0.4746, 0.1511], ["Mo", 0.4785, 0.3112, 0.0774], ["Te", 0.1411, 0.9721, 0.0035], ["Te", 0.1433, 0.9742, 0.1493], ["Mo", 0.6472, 0.6461, 0.0766], ["Te", 0.3126, 0.3111, 0.0037], ["Te", 0.3102, 0.3061, 0.1512], ["Mo", 0.8122, 0.9749, 0.0757], ["Te", 0.4773, 0.6414, 0.004], ["Te", 0.4796, 0.6443, 0.1506], ["Mo", 0.6477, 0.1426, 0.0759], ["Te", 0.3105, 0.8075, 0.0026], ["Te", 0.3124, 0.81, 0.1509], ["Mo", 0.8108, 0.4724, 0.0774], ["Te", 0.4783, 0.1432, 0.0042], ["Te", 0.4782, 0.1399, 0.148], ["Mo", 0.9755, 0.8078, 0.077], ["Te", 0.6463, 0.4768, 0.0043], ["Te", 0.6471, 0.4802, 0.1497], ["Mo", 0.9783, 0.3092, 0.0766], ["Te", 0.6448, 0.9746, 0.0025], ["Te", 0.6461, 0.9757, 0.1496], ["O", 0.9199, 0.9895, 0.5259], ["O", 0.5172, 0.989, 0.6363], ["O", 0.0756, 0.33, 0.3178], ["Hf", 0.3771, 0.8433, 0.6876], ["Hf", 0.7688, 0.5899, 0.4014], ["O", 0.6069, 0.3459, 0.4466], ["N", 0.6853, 0.6257, 0.4652], ["O", 0.2806, 0.4745, 0.7879], ["Hf", 0.7619, 0.3516, 0.6919], ["O", 0.5756, 0.4548, 0.8654], ["O", 0.3752, 0.2495, 0.4924], ["Sc", 0.1492, 0.0968, 0.354], ["Sc", 0.8977, 0.105, 0.5802], ["Sc", 0.1308, 0.403, 0.6375], ["O", 0.927, 0.8008, 0.6639], ["O", 0.7514, 0.3603, 0.8428], ["O", 0.2587, 0.4792, 0.5731], ["Sc", 0.8413, 0.3581, 0.5579], ["O", 0.8282, 0.0628, 0.7317], ["Hf", 0.3677, 0.425, 0.5182], ["Sc", 0.5982, 0.9149, 0.3864], ["O", 0.5963, 0.507, 0.3604], ["O", 0.4007, 0.0092, 0.4944], ["Hf", 0.9801, 0.473, 0.4028], ["Hf", 0.5395, 0.5931, 0.3073], ["O", 0.5704, 0.9358, 0.7347], ["Hf", 0.9848, 0.1134, 0.7828], ["O", 0.8598, 0.9801, 0.8284], ["O", 0.2758, 0.126, 0.894], ["O", 0.9778, 0.009, 0.6247], ["Sc", 0.1625, 0.1364, 0.6214], ["O", 0.6755, 0.1924, 0.7443], ["Hf", 0.6383, 0.8503, 0.553], ["Sc", 0.3507, 0.6754, 0.5659], ["N", 0.859, 0.2735, 0.4001], ["O", 0.4092, 0.0221, 0.7219], ["O", 0.1645, 0.8429, 0.4797], ["Sc", 0.0809, 0.6304, 0.6434], ["Hf", 0.6902, 0.0709, 0.6761], ["O", 0.8714, 0.055, 0.4313], ["O", 0.4264, 0.7612, 0.4197], ["Sc", 0.5386, 0.0472, 0.5511], ["Sc", 0.0455, 0.1313, 0.4685], ["O", 0.9769, 0.2678, 0.8111], ["O", 0.7558, 0.7726, 0.5733], ["O", 0.2737, 0.8452, 0.3908], ["O", 0.5174, 0.7372, 0.6181], ["Sc", 0.7974, 0.2384, 0.8101], ["O", 0.4778, 0.4506, 0.258], ["N", 0.3336, 0.0993, 0.2751], ["N", 0.7877, 0.244, 0.6372], ["O", 0.6238, 0.7583, 0.3683], ["N", 0.0852, 0.9953, 0.4386], ["O", 0.1207, 0.3045, 0.716], ["O", 0.2773, 0.7313, 0.6265], ["Hf", 0.0891, 0.888, 0.7148], ["Sc", 0.3653, 0.6717, 0.8014], ["O", 0.1573, 0.9335, 0.3384], ["Sc", 0.9248, 0.1584, 0.3573], ["O", 0.7564, 0.4663, 0.5508], ["O", 0.9642, 0.4727, 0.4898], ["O", 0.6209, 0.0755, 0.42], ["Sc", 0.8381, 0.8505, 0.4633], ["O", 0.5826, 0.3115, 0.6744], ["O", 0.7003, 0.796, 0.7304], ["Sc", 0.3019, 0.7034, 0.3546], ["O", 0.699, 0.7299, 0.2732], ["O", 0.1792, 0.3033, 0.5033], ["O", 0.1221, 0.5846, 0.3515], ["O", 0.0732, 0.237, 0.6072], ["N", 0.0163, 0.6751, 0.8621], ["O", 0.5423, 0.757, 0.8251], ["O", 0.4698, 0.8512, 0.534], ["Hf", 0.0935, 0.4339, 0.7658], ["O", 0.4612, 0.6218, 0.5169], ["O", 0.0056, 0.9904, 0.7345], ["O", 0.465, 0.1579, 0.5829], ["O", 0.318, 0.1083, 0.4078], ["O", 0.3992, 0.4509, 0.4362], ["Sc", 0.8864, 0.5348, 0.8045], ["O", 0.4789, 0.1549, 0.8271], ["O", 0.0373, 0.4715, 0.5903], ["O", 0.3273, 0.2953, 0.345], ["O", 0.802, 0.4476, 0.3726], ["O", 0.1374, 0.4499, 0.4317], ["O", 0.9676, 0.6399, 0.4263], ["Hf", 0.4641, 0.2863, 0.2833], ["O", 0.967, 0.7021, 0.7574], ["Hf", 0.4379, 0.3048, 0.4102], ["O", 0.4176, 0.2957, 0.7754], ["O", 0.417, 0.4926, 0.694], ["O", 0.6628, 0.8387, 0.4719], ["O", 0.9748, 0.0263, 0.3209], ["O", 0.7459, 0.9956, 0.3345], ["Hf", 0.2551, 0.0426, 0.488], ["Sc", 0.5632, 0.3041, 0.5295], ["Hf", 0.5916, 0.3519, 0.8121], ["O", 0.1522, 0.0279, 0.5559], ["Sc", 0.8143, 0.6321, 0.7014], ["Sc", 0.5309, 0.6586, 0.4394], ["N", 0.5171, 0.2191, 0.3508], ["O", 0.6654, 0.0512, 0.8285], ["O", 0.3281, 0.2597, 0.6641], ["Hf", 0.5045, 0.0217, 0.7896], ["Hf", 0.7012, 0.5959, 0.5436], ["Sc", 0.5089, 0.4174, 0.6473], ["O", 0.371, 0.5764, 0.3366], ["Hf", 0.2927, 0.1225, 0.8161], ["O", 0.3593, 0.845, 0.805], ["O", 0.9049, 0.4058, 0.7592], ["O", 0.1604, 0.5987, 0.8056], ["O", 0.1782, 0.1891, 0.7955], ["O", 0.621, 0.3147, 0.2452], ["O", 0.1887, 0.7855, 0.7111], ["O", 0.6813, 0.2249, 0.5184], ["Sc", 0.3315, 0.826, 0.4701], ["O", 0.2089, 0.0131, 0.663], ["Sc", 0.0361, 0.6691, 0.5102], ["Hf", 0.2949, 0.3462, 0.742], ["O", 0.0463, 0.7382, 0.5886], ["O", 0.4559, 0.9079, 0.3229], ["O", 0.211, 0.6515, 0.5109], ["Hf", 0.5428, 0.6769, 0.6869], ["N", 0.871, 0.7807, 0.3837], ["Hf", 0.8006, 0.8632, 0.3268], ["O", 0.6514, 0.5956, 0.6632], ["Hf", 0.9759, 0.8639, 0.5773], ["O", 0.4015, 0.7036, 0.7215], ["Hf", 0.6879, 0.9063, 0.795], ["Sc", 0.1637, 0.7639, 0.7988], ["Hf", 0.3568, 0.0185, 0.346], ["Hf", 0.0672, 0.8332, 0.4037], ["O", 0.8765, 0.5303, 0.6647], ["O", 0.1148, 0.5146, 0.6939], ["O", 0.7223, 0.4833, 0.76], ["O", 0.1833, 0.9464, 0.7902], ["Sc", 0.4125, 0.136, 0.6601], ["O", 0.7474, 0.9694, 0.6317], ["Sc", 0.8529, 0.9245, 0.684], ["Sc", 0.7858, 0.1436, 0.467], ["Hf", 0.6766, 0.265, 0.3955], ["O", 0.916, 0.7558, 0.5102], ["Sc", 0.2284, 0.3992, 0.3719], ["O", 0.7104, 0.0346, 0.5406], ["O", 0.1045, 0.2153, 0.3949], ["N", 0.5208, 0.4422, 0.5641], ["O", 0.9349, 0.2529, 0.5222], ["Hf", 0.1057, 0.4282, 0.512], ["H", 0.2579, 0.0467, 0.2509], ["H", 0.5011, 0.9311, 0.2886], ["H", 0.0707, 0.3889, 0.2933], ["H", 0.704, 0.3795, 0.2556], ["H", 0.9849, 0.732, 0.8772], ["H", 0.3416, 0.1354, 0.9186], ["H", 0.0418, 0.6432, 0.8953], ["H", 0.5384, 0.5007, 0.8803]]}, "definitions": "The barrier for holes is the channel's valence edge less the insulator's, and that for electrons is the insulator's conduction edge less the channel's. By our own rule, the glass's valence edge passes over one filled level for every 20 anions, which in oxides usually puts it 0.2 to 0.7 eV under the highest, and with nitrogen can put it further. Its conduction edge passes over up to as many empty levels that are spread over fewer than ten atoms.", "run_times": ["r²SCAN and HSE06 on the channel in our DFT code, 2 runs (3 to 12 atoms): 17 to 235 s each on 16 vCPUs (AMD EPYC, Intel Xeon).", "melt, quench and vibrations of the glass with PET-MAD, 6 runs (101 atoms): 1,598 to 2,360 s each on 4 vCPUs (AMD EPYC).", "r²SCAN relaxation of the glass in our DFT code, 6 runs (101 atoms): 128 to 354 s each on 16 vCPUs (AMD EPYC, Intel Xeon).", "levels of the glass in our DFT code, once with HSE06 and twice with dielectric-dependent PBE0, 6 runs (101 atoms): 364 to 923 s each on 16 vCPUs (AMD EPYC, Intel Xeon).", "melt and quench of the film with PET-MAD, 16 runs (156 atoms): 2,751 to 3,419 s each on 4 vCPUs (AMD EPYC).", "relaxation of the sheet on the film with PET-MAD and D3, 16 runs (192 atoms): 539 to 906 s each on 4 vCPUs (AMD EPYC).", "r²SCAN+rVV10 relaxation of the stack in our DFT code, 16 runs (192 atoms): 168 to 335 s each on 16 vCPUs (AMD EPYC, Intel Xeon)."]}